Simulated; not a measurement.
{"formula": "Co2Te3O8", "space_group": "C2/c", "property": "refractive index and optical absorption", "method": {"name": "r²SCAN+U by independent particles, moved to HSE06's gap, without excitons, local fields, phonons or spin–orbit coupling", "program": "dft", "known_error": "We have no test on magnets, and in our tests on 54 other crystals with direct gaps over 1.2 eV, it missed the refractive index measured below the gap by 3% on average."}, "notes": ["In a magnet one shift for all transitions is crude, and those within an ion's own shell, which colour many such crystals, are missing. If p, d or f levels of Te form a band edge, spin–orbit coupling mixes them, which can brighten a weak or forbidden transition, though not one that parity forbids, and can shrink the spread between polarisations.", "The onsets share the error of HSE06's gap. In our tests on 44 magnetic insulators of 3d metals, HSE06 missed the measured gap, mostly an edge of absorption, by 0.7 eV on average, and was usually too wide.", "The remaining notes are on the crystal's structure and ground state.", "In our tests on oxides, the gap in r²SCAN with a U missed measured ones by 0.5 eV on average, and was about as often too wide as too narrow.", "r²SCAN+U can choose the wrong magnetic order, or give one to a crystal that really has none."], "structure": {"cell": {"a": 12.778, "b": 5.213, "c": 11.626, "beta": 98.92}, "sites": [["Co", "8f", 0.2288, 0.2006, 0.3514], ["Te", "4e", 0, 0.8488, 0.25], ["Te", "8f", 0.1359, 0.1945, 0.0552], ["O", "8f", 0.0793, 0.0737, 0.3559], ["O", "8f", 0.1138, 0.1198, 0.6393], ["O", "8f", 0.1976, 0.3694, 0.1909], ["O", "8f", 0.239, 0.4898, 0.9713]], "relaxed_in": "r²SCAN+U (U = 2.3 eV on Co)", "starting_structure": "a calculated one from the Materials Project"}, "values": {"refractive_index_at_long_wavelengths": 2.05, "electronic_permittivity": 4.18, "refractive_index_at_589_nm": 2.11, "refractive_index_at_589_nm_by_polarisation": {"at 34° from a": 2.05, "along b": 2.07, "at 26° from c": 2.19}, "birefringence_at_long_wavelengths": 0.124, "birefringence_at_589_nm": 0.139, "abbe_number": 24, "onset_of_direct_absorption_at_1_per_μm_eV": 4.19, "onset_above_band_gap_eV": 0.15, "onset_of_direct_absorption_at_10_per_μm_eV": 4.66, "direct_absorption_at_589_nm_per_μm": 0, "efficiency_of_an_ideal_solar_cell_0.5_μm_thick_by_direct_absorption_percent": 0.0}, "ground_state": {"method": "r²SCAN+U", "program": "dft", "energy_above_hull_meV_per_atom": 0, "magnetic_order": "antiferromagnetic"}, "notes_on_the_results": {"notes": ["Every transition is moved up by 0.81 eV, which makes the least direct gap 4.04 eV, as in HSE06. That is also its band gap, to within 0.02 eV.", "The transition across r²SCAN+U's least direct gap is weak: its Kane energy 2|p|²/m is 0.02 eV, as a mean over polarisations. The first transition at that point whose mean Kane energy is 1 eV or more lies 1.16 eV higher.", "Some polarisation reaches 1 per μm at 4.11 eV, and at 4.28 eV all of them do, a spread of 0.17 eV. The first polarisation lies at 6° from c and the last perpendicular to the bc plane, 84° apart.", "Up to 11 eV, the mean ε₂, smoothed, has a peak of 5.4 at 7.3 eV."]}, "run_times": {"this_property": ["HSE06 single point with band energies (52 atoms, 8 k-points, bands at 3 k-points, spin-polarised): 1.9 min on 32 vCPUs (AMD EPYC).", "r²SCAN+U single point with independent-particle optics, 2 runs (52 atoms, 60 k-points, spin-polarised): 2.8 min (1 k-point for the optics, 123 empty bands) and 39 min (200 empty bands) on 16 vCPUs (AMD EPYC).", "Together these used 12 vCPU-hours."]}}